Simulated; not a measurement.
{"material": "amorphous Sb₂₃Ge₁₄Se₆₃", "nominal_atomic_percent": {"Ge": 14.0, "Sb": 23.0, "Se": 63.0}, "how_its_cells_were_made": "A learned potential (a NEP) cooled 6 melts of about 100 atoms (starting temperature 1200 K) at 0.7 K/ps, under 0.3 GPa, and another, PET-MAD, annealed them. VASP, in r²SCAN+rVV10 without spin, then relaxed each glass's atoms and volume at 0 K. The melts were cooled under a load, which was chosen to bring six trial glasses near their measured densities. So fast a quench leaves more disorder than a real glass has, and the composition may really crystallise or unmix.", "cell": "Number 1 of 6. One cell's values scatter about the glass's.", "atoms_in_the_cell": {"Ge": 14, "Sb": 22, "Se": 61}, "structure": {"method": "A learned potential's quench, last relaxed in r²SCAN+rVV10 by our DFT code.", "cubic_cell_side_angstrom": 14.357, "positions_angstrom": {"Ge": [[6.98, 5.6, 7.59], [12.12, 7.33, 11.93], [5.18, 11.0, 11.93], [3.45, 3.83, 1.3], [12.72, 1.41, 9.11], [5.39, 11.77, 7.07], [9.78, 0.6, 9.63], [10.23, 5.86, 5.79], [11.35, 4.6, 13.99], [5.56, 14.32, 5.16], [7.15, 8.23, 13.77], [0.93, 3.07, 8.67], [4.79, 7.07, 4.89], [11.56, 5.42, 2.61]], "Sb": [[6.57, 13.97, 13.51], [10.31, 10.18, 11.88], [1.21, 9.05, 5.32], [9.03, 11.51, 8.47], [9.59, 12.63, 4.65], [0.69, 8.69, 10.5], [4.32, 6.53, 12.62], [9.09, 11.13, 0.61], [2.05, 12.97, 7.77], [14.19, 11.58, 12.95], [5.66, 1.33, 2.2], [1.94, 9.12, 1.6], [11.32, 2.72, 5.87], [6.68, 3.45, 10.88], [3.49, 5.76, 8.71], [12.26, 13.33, 2.22], [1.97, 13.74, 1.04], [0.12, 3.07, 1.7], [3.14, 1.14, 10.87], [12.79, 10.62, 7.53], [5.58, 9.65, 2.85], [9.99, 1.22, 0.28]], "Se": [[10.62, 5.49, 11.94], [3.3, 10.72, 7.25], [11.81, 13.69, 9.82], [8.92, 6.99, 7.37], [3.11, 8.06, 9.86], [11.71, 8.9, 13.69], [13.72, 8.25, 7.04], [5.67, 3.91, 2.11], [0.74, 5.33, 8.43], [9.71, 4.53, 1.38], [5.73, 5.0, 5.61], [4.52, 7.25, 2.52], [10.58, 11.0, 2.83], [9.56, 10.5, 6.13], [7.5, 12.08, 12.08], [3.16, 13.0, 10.11], [8.88, 1.34, 11.61], [3.74, 0.64, 3.84], [5.74, 1.02, 10.83], [4.99, 14.1, 7.45], [12.2, 4.99, 6.79], [0.22, 7.99, 3.17], [0.21, 11.26, 1.17], [14.19, 2.32, 10.69], [12.1, 13.47, 5.3], [3.11, 10.68, 3.31], [8.35, 8.63, 1.39], [0.22, 11.61, 9.14], [13.03, 3.91, 3.77], [14.32, 6.56, 11.96], [7.2, 3.32, 8.32], [6.64, 10.61, 8.69], [1.88, 10.11, 12.37], [2.57, 5.59, 14.34], [5.11, 9.41, 13.98], [6.28, 12.05, 4.87], [14.04, 1.62, 7.14], [7.28, 1.33, 4.4], [3.35, 1.73, 0.17], [13.69, 11.68, 5.3], [11.5, 8.67, 10.05], [11.2, 13.36, 14.05], [0.24, 0.64, 2.7], [3.12, 2.23, 8.46], [0.68, 14.04, 13.16], [10.63, 0.9, 2.81], [6.0, 6.98, 9.15], [8.53, 13.98, 7.84], [2.67, 6.93, 5.96], [9.14, 3.92, 5.02], [10.87, 7.24, 3.94], [12.15, 2.39, 13.74], [2.05, 3.98, 3.18], [12.96, 6.0, 0.76], [8.26, 8.58, 11.67], [4.05, 4.36, 11.09], [4.22, 12.9, 13.33], [10.68, 2.65, 8.72], [7.4, 12.78, 1.54], [6.23, 8.84, 5.32], [6.61, 5.91, 13.67]]}}, "density": {"method": "The volume that VASP's r²SCAN+rVV10 gave after the learned potential's quench.", "known_error": "It was about 4% under the measured density in 32 chalcogenide glasses and films.", "g_per_cm3": 4.78}, "thermal_conductivity": {"method": "Calculated by the harmonic theory of Allen and Feldman, in r²SCAN+rVV10 without spin, by our plane-wave PAW DFT code. That relaxed the cell's atoms again at its volume, to 0.003 eV/Å, and found its force constants by perturbation theory, at 300 eV and Γ. They were interpolated to 4×4×4 wavevectors, with the long-ranged forces of the Born charges. A mode's diffusivity sums its couplings to the others by the heat flux, and we gave that sum's delta function a Gaussian's standard deviation of 0.37 meV, which is four spacings of the lower half of the modes. The modes have Bose–Einstein statistics, and the structure is frozen at every temperature. Anharmonicity, the long free paths of sound waves, any electrons' heat and a film's interfaces are left out.", "known_error": "It usually reads low, and it failed its check on changes. For about 35 chalcogenide glasses and films at room temperature, it gave a median of about 0.75 of the measured value, and 0.6 to 1.15 for eight in ten. Most bulk selenides read about 0.7, as did Ge₂Sb₂Te₅, the best-measured film, while one laboratory's films and two Te-rich glasses mostly read high. It followed the changes among bulk Ge–Ga–Se glasses, but among like tellurides it did worse than assuming none. Other temperatures are unchecked, and many such glasses soften or crystallise below 600 K.", "at_300_k_w_per_m_k": 0.153, "along_x_y_and_z_at_300_k_w_per_m_k": [0.177, 0.139, 0.143], "by_temperature_w_per_m_k": {"100 K": 0.138, "150 K": 0.146, "200 K": 0.15, "250 K": 0.152, "300 K": 0.153, "400 K": 0.154, "500 K": 0.155, "600 K": 0.155}}, "dielectric_response": {"method": "Perturbation theory in r²SCAN+rVV10 by our DFT code, on one shifted k-point, with the ions' part from the harmonic modes at Γ. One soft mode can dominate that part in a cell.", "known_error": "These weren't checked against measurements, and defect levels in a quenched cell's gap can inflate them. In 99 chalcogenide cells the electronic constant was a median 6% above that of a method in VASP, and the static one 9%.", "electronic_dielectric_constant": 8.44, "static_dielectric_constant": 18.1, "mean_born_charges_e": {"Ge": 2.51, "Sb": 3.08, "Se": -1.69}}, "run_times": ["r²SCAN+rVV10 relaxation, perturbation theory with a field and Allen–Feldman sums in our DFT code (97 atoms): 1,088 s on 16 vCPUs (AMD EPYC)."]}